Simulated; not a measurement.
{"formula": "CaLa4Al2", "space_group": "R-3m", "property": "orbital make-up of the electronic states", "method": {"name": "r²SCAN, with Löwdin's projections of the states", "program": "our DFT code", "known_error": "In our tests on 61 crystals, our DFT code and VASP agreed within 0.05 eV on a centre and 1 point on a share nine times in ten, but another choice of orbitals often changes a share by 10 to 60% of itself, and typically moves a centre by 0.1 eV, or by 0.3 for an early metal's d and 0.7 for a metal's p."}, "notes": ["Our DFT code projects the states on free atoms' orbitals, made orthogonal by Löwdin's method, and our own script averages over energy, so counts and shares are approximate.", "A shell's centre is the mean energy of the middle 80% of its filled states, over all its element's atoms, and its marks are the means around their 10% and 90% points. Its count includes its share of the bonds, so a formally empty shell has one too.", "Energies are from the Fermi level, and states are counted down to −12 eV, or −17 for La 5d and Al 3p. A shell may have gaps between its marks, so its centre is a mean and needn't be a level. Weight in a distant band can pull a mark far out, and the centre too.", "Densities of states are of both spins, and are converged to about 5%, except beside narrow peaks and in dips. Those at the Fermi level are averaged over about 0.1 eV, so beside a steep edge they take in its tail.", "The rest of the states lies in shells that aren't named, such as most elements' outer s, or in no orbital, as between the atoms. Most metals' empty p shells aren't projected on, so their neighbours' counts and shares take in part of that weight.", "The empty d shell of Ca is projected on for the shares, and not for the counts.", "The d shells of Ca and La are wide enough to take in part of the neighbours' states, so their weight in the filled states and at the Fermi level can be too high.", "The f shell of La is empty in the free atom, so its count is mixed in from other states, and its weight in the filled states and at the Fermi level depends much on the projection."], "structure": {"cell": {"a": 5.443, "c": 26.032}, "sites": [["Ca", "3a", 0, 0, 0], ["La", "6c", 0, 0, 0.1444], ["La", "6c", 0, 0, 0.3976], ["Al", "6c", 0, 0, 0.2674]], "relaxed_in": "r²SCAN", "starting_structure": "a calculated one from the Alexandria database"}, "values": {"filled_shells": {"La 5d": {"electrons_per_atom": 2.4, "centre_eV": -1.21, "lower_mark_eV": -3.5, "upper_mark_eV": -0.3}, "La 4f": {"electrons_per_atom": 0.1, "centre_eV": -0.85, "lower_mark_eV": -2.3, "upper_mark_eV": -0.2}, "Al 3p": {"electrons_per_atom": 2.3, "centre_eV": -1.3, "lower_mark_eV": -2.2, "upper_mark_eV": -0.6}}, "states_at_the_fermi_level_per_eV_per_atom": 0.73, "mean_states_per_eV_per_atom_in_ranges_from_the_fermi_level": {"−1.5 to 0 eV": 1.06, "−0.3 to 0 eV": 0.68, "0 to 0.3 eV": 0.92, "0 to 1.5 eV": 1.33}, "shares_at_the_fermi_level_percent": {"La 5d": 76, "Al 3p": 7, "La 4f": 6, "Ca 3d": 4, "the rest": 7}, "states_at_the_fermi_level_per_eV_per_atom_of_its_element": {"Ca 3d": 0.21, "La 5d": 0.98, "La 4f": 0.077, "Al 3p": 0.17}}, "ground_state": {"method": "r²SCAN", "program": "our DFT code", "energy_above_hull_meV_per_atom": 67, "magnetic_order": "none"}, "notes_on_the_results": {"notes": ["Within 1.5 eV of the Fermi level the density of states, per eV and atom and averaged over about 0.1 eV, is highest (2.33) at the upper end of that range. Within 1.5 eV of the Fermi level it is lowest (0.54) at −0.35 eV."]}, "run_times": {"this_property": ["Our DFT code, r²SCAN single point with density of states, 2 runs (7 atoms, 8×8×8 k-mesh, 14×14×14 k-mesh for the density of states): 17 to 23 s each on 16 vCPUs (AMD EPYC).", "Of these, the runs added for the analysis of the shells (methods run: r²SCAN) used 4.5 vCPU-minutes.", "Of these, the runs added for the analysis of the Fermi level (methods run: r²SCAN) used 6.1 vCPU-minutes.", "A calculation may also rest on runs that weren't added for it."]}}